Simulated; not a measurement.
{"material": "amorphous La₅₃Ti₄₇ oxide", "nominal_atomic_percent": {"La": 19.38, "O": 63.44, "Ti": 17.18}, "how_its_cells_were_made": "The learned potential PET-MAD-S 1.6 cooled 6 melts of about 101 atoms (starting temperature 3600 to 4000 K) at 79 to 250 K/ps, with its pressure corrected to DFT's, to 45% of their starting temperature, and then to 300 K in a few ps. VASP, in r²SCAN+rVV10 without spin, then relaxed each glass's atoms and volume at 0 K. Springs kept the hot anions from pairing. So fast a quench leaves more disorder than a real glass has, and the composition may really crystallise or unmix.", "cell": "Number 3 of 6. One cell's values scatter about the glass's.", "atoms_in_the_cell": {"La": 20, "O": 66, "Ti": 18}, "structure": {"method": "A learned potential's quench, last relaxed in r²SCAN+rVV10 by our DFT code.", "cubic_cell_side_angstrom": 11.255, "positions_angstrom": {"La": [[6.57, 7.26, 11.09], [5.36, 1.33, 3.36], [8.09, 7.49, 4.08], [10.06, 1.91, 8.66], [4.82, 9.23, 2.34], [1.04, 9.26, 2.99], [6.04, 1.56, 7.14], [4.73, 4.65, 1.67], [1.12, 4.7, 7.39], [10.23, 1.57, 4.5], [0.73, 4.72, 3.43], [8.66, 4.15, 2.06], [8.56, 10.23, 1.46], [6.86, 3.11, 10.37], [8.7, 8.63, 8.31], [0.96, 10.73, 10.7], [6.74, 5.55, 7.75], [1.19, 4.02, 11.14], [3.57, 6.93, 5.17], [2.78, 10.53, 6.15]], "O": [[7.56, 1.28, 5.08], [2.06, 2.52, 6.8], [10.03, 6.19, 2.6], [5.64, 10.76, 5.61], [2.39, 8.89, 0.81], [1.09, 0.66, 8.43], [10.54, 8.69, 1.37], [11.06, 4.06, 9.2], [0.61, 10.59, 5.0], [3.67, 0.35, 1.87], [0.43, 1.86, 10.76], [10.09, 3.25, 6.66], [2.58, 3.47, 9.14], [6.48, 3.3, 3.05], [7.96, 9.32, 5.98], [1.39, 7.11, 4.17], [9.22, 10.51, 4.04], [3.82, 0.78, 7.55], [5.7, 10.61, 0.29], [8.41, 4.13, 8.83], [2.49, 4.6, 5.16], [9.19, 1.41, 2.32], [2.97, 0.83, 10.36], [4.1, 8.63, 6.91], [10.09, 5.65, 11.2], [1.9, 7.0, 9.62], [2.12, 9.24, 8.47], [2.7, 3.11, 2.02], [1.28, 6.38, 1.23], [4.34, 7.08, 1.37], [10.98, 5.52, 5.55], [3.85, 5.96, 7.9], [10.86, 8.97, 9.64], [4.83, 2.86, 5.24], [5.7, 5.32, 9.94], [5.28, 2.32, 0.87], [9.02, 2.76, 11.21], [3.17, 1.04, 4.32], [5.5, 1.17, 9.78], [6.89, 5.1, 0.93], [9.79, 0.14, 6.66], [7.19, 8.22, 1.94], [6.68, 10.67, 3.12], [0.84, 0.4, 2.07], [5.23, 3.49, 8.36], [1.67, 7.13, 6.83], [7.29, 3.81, 6.16], [9.98, 0.06, 0.02], [4.98, 5.38, 4.02], [7.79, 9.5, 10.37], [11.06, 3.36, 1.69], [6.39, 10.37, 8.1], [6.48, 7.84, 7.79], [5.84, 7.99, 4.95], [8.63, 6.21, 6.42], [4.24, 7.94, 10.09], [7.9, 1.06, 9.14], [9.8, 3.77, 4.12], [10.86, 8.71, 6.94], [3.2, 9.15, 4.04], [10.71, 6.49, 8.35], [8.24, 6.68, 9.49], [7.75, 5.27, 4.15], [1.22, 2.46, 4.13], [10.36, 8.3, 4.51], [3.33, 5.18, 11.01]], "Ti": [[10.25, 9.98, 5.66], [4.55, 0.81, 0.12], [9.66, 5.38, 9.41], [7.49, 10.81, 4.78], [2.18, 1.47, 2.68], [3.37, 7.83, 8.53], [0.21, 7.25, 5.59], [6.76, 10.95, 9.72], [0.61, 8.04, 8.55], [2.88, 7.26, 0.19], [10.26, 1.75, 0.83], [4.09, 4.7, 9.24], [10.75, 6.9, 1.14], [9.1, 4.54, 5.72], [5.96, 9.01, 6.49], [2.85, 2.8, 5.26], [6.24, 4.21, 4.57], [2.59, 1.58, 8.63]]}}, "density": {"method": "The volume that VASP's r²SCAN+rVV10 gave after the learned potential's quench.", "known_error": "It was 4% from the measured density (root mean square) in 45 oxide glasses and dense films.", "g_per_cm3": 5.47}, "thermal_conductivity": {"method": "Calculated by the harmonic theory of Allen and Feldman, in r²SCAN+rVV10 without spin, by our plane-wave PAW DFT code. That relaxed the cell's atoms again at its volume, to 0.003 eV/Å, and found its force constants by perturbation theory, at 500 eV and Γ. They were interpolated to 4×4×4 wavevectors, with the long-ranged forces of the Born charges. A mode's diffusivity sums its couplings to the others by the heat flux, and we gave that sum's delta function a Gaussian's standard deviation of 0.98 meV, which is four spacings of the lower half of the modes. The modes have Bose–Einstein statistics, and the structure is frozen at every temperature. Anharmonicity, the long free paths of sound waves, any electrons' heat and a film's interfaces are left out.", "known_error": "It usually reads low, and it failed its check on films. For about 55 bulk oxide glasses at room temperature, it gave a median 0.8 of the measured value, and 0.65 to 1.1 for eight in ten. About a quarter of those were measured as diffusivities, which we multiplied by our own heat capacities. For 19 oxide and nitride films the median was 0.8 too, but that range was 0.5 to 1.6, and it predicted the changes between one laboratory's films no better than assuming none. In–Zn and In–Ga–Zn oxides read 0.45 to 0.75, and no oxide of Hf or Zr could be checked. Other temperatures are nearly unchecked, and the cold values can be much lower still, as Si₃N₄'s was at 100 K.", "at_300_k_w_per_m_k": 0.781, "along_x_y_and_z_at_300_k_w_per_m_k": [0.833, 0.731, 0.777], "by_temperature_w_per_m_k": {"100 K": 0.387, "150 K": 0.536, "200 K": 0.646, "250 K": 0.724, "300 K": 0.781, "400 K": 0.851, "500 K": 0.889, "600 K": 0.913}}, "dielectric_response": {"method": "Perturbation theory in r²SCAN+rVV10 by our DFT code, on a shifted 2×2×2 mesh, with the ions' part from the harmonic modes at Γ. One soft mode can dominate that part in a cell.", "known_error": "These weren't themselves checked against measurements. In 356 oxide cells both constants were a median 2% above those of a method in VASP, whose static constant erred by about 25% against measured oxides. That one was 1.6 to 1.8 times too high for five of nine films with much La or Zr, and only 0.4 to 0.6 of the four highest measured constants, those of Nb₂O₅, SrTa₂O₆, LaLuO₃ and a bismuth borate.", "electronic_dielectric_constant": 4.65, "static_dielectric_constant": 26.1, "mean_born_charges_e": {"La": 4.3, "O": -2.54, "Ti": 4.53}}, "notes_on_the_results": {"remarks": ["1 of the 6 melts showed Bragg peaks at first, and ended amorphous only when cooled again, faster."]}, "run_times": ["r²SCAN+rVV10 relaxation, perturbation theory with a field and Allen–Feldman sums in our DFT code (104 atoms): 665 s on 16 vCPUs (AMD EPYC)."]}